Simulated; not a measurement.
{"compound": "Ir(C5H6ClO2)3", "formula": "C15H18Cl3IrO6", "g_per_mol": 592.9, "ligands_with_charges_guessed_from_their_bond_lengths": {"C5H6ClO2": "CC(=O)C(Cl)=C(C)[O-], bound by 2 O in the start"}, "crystal": "This packing is hypothetical. The start is the measured structure of Fe(C5H6ClO2)3 (at 293 K, Perdih, 2012, doi:10.1107/S1600536812023215; COD 2235089), with its Fe replaced by Ir. A real crystal of the compound, if there is one, may pack or join in another way, which would probably make it less volatile. As it's used here, it's in C2/c and is made of molecules, with 2 C15H18Cl3IrO6 in a primitive cell.", "method": "Plane-wave PAW DFT in VASP 6.6.1, at 520 eV, without spin–orbit coupling. rev-vdW-DF2 relaxed the crystal, with its cell and in its starting symmetry unless a mode at Γ proved clearly unstable, and the free molecule. r²SCAN-D4, r²SCAN+rVV10 and, in all but the dearest crystals, PBE0-D4 are single points on those structures. The compound is taken to stay this crystal and to evaporate whole: melting, other crystal forms, the loss of a ligand and decomposition weren't calculated, so a value doesn't show that it can be sublimed. Each molecule is in a cube that keeps it over 9 Å from its images, with a dipole correction. The crystal's k-mesh is 2×2×2 for its energies, in a primitive cell of 9.2×9.2×12.6 Å. PBE0's exact exchange is cut off at 7 Å in both phases. No larger or smaller molecule was tried in the vapour. Its vibrations weren't calculated, so it has no vapour pressure, and the crystal's stability is untested.", "known_errors": ["In a check against measurements, rev-vdW-DF2 met our marks for enthalpies and temperatures, but missed our mark for changes between like compounds. They're mostly halides, carbonyls, cyclopentadienyls and β-diketonates, with no amide or alkoxide. Some vibrations, single points and gases' shapes were redone after its first scores.", "On 69 measured crystals the enthalpy's mean error was 13% in rev-vdW-DF2, 13% in r²SCAN-D4, 19% in r²SCAN+rVV10 and 11% in PBE0-D4, with biases of +8%, +3%, +17% and +3%. Part of that is the measurements', as two of one compound differ by 13% on average, in the 39 that have several. In rev-vdW-DF2 the change between 92 like pairs was off by 14 kJ/mol (81% of its mean size), with the right sign in 40 of the 53 changes of 10 kJ/mol or more.", "On 29, the kelvins at which a measured pressure is reached were off by 8%, 12%, 8% and 12%, in that order of methods, and the pressures by a mean 1.0, 1.6, 1.0 and 1.7 powers of ten. For the 16 metal-organics, hypothetical packings included, log10 of the calculated pressure over the measured one averaged +1.2, +1.9, +0.1 and +2.4, and 9 M(acac)3's entropies of sublimation were 12 to 20% too high, which r²SCAN+rVV10's high enthalpies offset.", "Hypothetical packings were off by 24% in 25 enthalpies and 15% in 6 temperatures, in rev-vdW-DF2. The worst temperature, ZrBr4's, was off by -44%.", "A second DFT program, our DFT code, repeated 44 early crystals' static energies on the same structures. It differed by a mean 1.5% in r²SCAN+rVV10, but was always lower in rev-vdW-DF2: by 4 to 7% for compounds with carbon, and by up to 18% for halides.", "In small crystals, 680 eV (six tested) or finer grids (five) moved the static energies by 0.6% at most. Another 3 Å on the least vacuum and the mesh's least repeat (eleven) moved them by up to 0.3%, or 2% in SbI3. A larger cell for the vibrations moved six crystals' entropies by up to 1.6%, and their lowest optical modes by up to 7%, but in 39 whose first cell had forces of over 0.04 eV/Å it moved the entropy by up to 6%, and in 17 of those a low mode by 10 to 58%. ", "For a random 30 early molecules of over 35 atoms, a longer search of the gas's shapes, from another seed, gained at most 0.6 kJ/mol (0.3% of the static energy). "], "spin": {"net_unpaired_electrons": "0", "about": "The lowest that was found in r²SCAN, for the molecule in its starting shape. It's held in both phases, with the crystal's molecules parallel.", "others_in_kJ_per_mol_above_it": {"2": 219}}, "sublimation": [{"change": "Ir(C5H6ClO2)3, crystal → Ir(C5H6ClO2)3, gas", "static_energy_kJ_per_mol": {"rev-vdW-DF2": 147.8, "r²SCAN-D4": 132.3, "r²SCAN+rVV10": 154.0, "PBE0-D4": 130.0, "range": "24.0 kJ/mol, 17% of their mean size"}, "enthalpy_at_298_K_kJ_per_mol_guessed_as_2RT_less": {"rev-vdW-DF2": 142.8, "r²SCAN-D4": 127.3, "r²SCAN+rVV10": 149.0, "PBE0-D4": 125.0, "range": "24.0 kJ/mol, 18% of their mean size"}}], "parts_of_the_first_static_energy_kJ_per_mol": {"parting_the_rigid_molecules_in_rev-vdW-DF2": 159.0, "their_relaxing_in_the_gas_in_rev-vdW-DF2": -11.2, "the_D4_term_of_r²SCAN-D4": 93.5, "the_D4_term_of_PBE0-D4": 161.2}, "in_rev-vdW-DF2": {"mean_bonds_Å": {"relaxed_crystal": {"Ir–O": 2.016}, "gas": {"Ir–O": 2.009}}, "crystal": {"density_g_per_cm3": 2.157, "short_contacts_between_molecules_Å": {"Cl···H": 2.67, "H···H": 2.2, "O···H": 2.56, "Ir···C": 4.13}, "space_group": "C2/c", "hall_symbol": "-C 2yc", "cell_Å_and_degrees": [15.739, 9.34, 12.629, 90.0, 100.478, 90.0], "fractional_sites": "Ir 0.5000 0.2123 0.7500; Cl 0.7095 0.9004 0.5809; Cl 0.5000 0.6760 0.7500; O 0.3842 0.2088 0.7961; O 0.4626 0.3571 0.6315; O 0.4590 0.0668 0.6346; C 0.8131 0.8486 0.6467; C 0.5000 0.8647 0.7500; C 0.3162 0.2716 0.7436; C 0.8824 0.8885 0.5958; C 0.4671 0.9300 0.6501; C 0.7375 0.7575 0.7945; C 0.8663 0.9721 0.4925; C 0.4380 0.8411 0.5517; H 0.7069 0.8627 0.8006; H 0.2568 0.2089 0.8744; H 0.6880 0.6888 0.7461; H 0.9276 0.0051 0.4701; H 0.8257 0.0667 0.4984; H 0.8302 0.9044 0.4280; H 0.4168 0.9098 0.4818; H 0.3847 0.7699 0.5634; H 0.4905 0.7716 0.5348"}, "gas": {"Ir(C5H6ClO2)3": {"search": "The learned potential OrbMol-v2 relaxed 16 shaken starts, with any groups turned, and no other isomer tried. DFT relaxed the shape that it has in the crystal's start, and the potential's lowest. They ended within 0.3 kJ/mol.", "ligand_atoms_at_bonding_distance": "Ir has 6 O", "dipole_D": 0.0, "structure_Å": "Ir 0.000 0.000 0.000; Cl 2.923 4.054 -0.321; Cl -3.178 -0.498 3.838; Cl 0.255 -3.556 -3.517; O 0.283 1.361 -1.451; O 1.304 0.840 1.276; O -0.276 -1.456 1.356; O -1.449 1.186 0.728; O 1.528 -1.077 -0.736; O -1.389 -0.854 -1.173; C 1.895 2.629 -0.208; C -2.061 -0.323 2.489; C 0.165 -2.306 -2.281; C 1.101 2.354 -1.345; C 1.973 1.911 1.007; C -1.170 -1.401 2.287; C -2.174 0.877 1.751; C 1.391 -1.963 -1.665; C -1.122 -1.778 -2.035; C 1.153 3.237 -2.558; C 2.882 2.361 2.115; C -1.198 -2.608 3.180; C -3.190 1.920 2.120; C 2.673 -2.637 -2.063; C -2.320 -2.273 -2.794; H 2.173 3.276 -2.972; H 0.876 4.271 -2.302; H 0.461 2.843 -3.311; H 2.787 1.662 2.954; H 2.625 3.379 2.444; H 3.928 2.394 1.774; H -1.016 -2.324 4.228; H -0.427 -3.312 2.847; H -2.186 -3.094 3.152; H -3.104 2.759 1.419; H -4.208 1.505 2.082; H -3.031 2.276 3.149; H 2.881 -2.484 -3.133; H 2.608 -3.725 -1.906; H 3.490 -2.223 -1.461; H -3.206 -1.728 -2.447; H -2.462 -3.353 -2.641; H -2.188 -2.121 -3.876"}}}, "run_times": ["r²SCAN single point on a molecule, to choose its spin, in VASP, 2 runs (43 atoms): 78 to 227 s each on 16 vCPUs (AMD EPYC).", "rev-vdW-DF2 relaxation of a crystal and its cell in VASP (86 atoms): 1,521 s on 16 vCPUs (AMD EPYC).", "single points on a crystal, up to r²SCAN+rVV10, in VASP (86 atoms): 548 s on 16 vCPUs (Intel Xeon).", "single points on a crystal, up to PBE0, in VASP (86 atoms): 6,585 s on 16 vCPUs (AMD EPYC).", "rev-vdW-DF2 single point on a molecule in its crystal's shape, in VASP (43 atoms): 326 s on 16 vCPUs (AMD EPYC).", "a search of a molecule's shapes, with the learned potential OrbMol-v2 (43 atoms): 94 s on 8 vCPUs (AMD EPYC).", "rev-vdW-DF2 relaxation of a molecule in VASP, 2 runs (43 atoms): 1,049 to 1,553 s each on 16 vCPUs (AMD EPYC).", "single points on a molecule, up to r²SCAN+rVV10, in VASP (43 atoms): 538 s on 16 vCPUs (AMD EPYC).", "single points on a molecule, up to PBE0, in VASP (43 atoms): 566 s on 16 vCPUs (AMD EPYC)."]}